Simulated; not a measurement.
{"formula": "RhAuBi3", "space_group": "P2_1/c", "property": "relaxed structure and formation energy", "method": {"name": "r²SCAN+rVV10", "program": "dft"}, "notes": ["A learned potential took the relaxation's first steps, and DFT finished it. No distortion of lower symmetry was looked for, except any that an order of spins or orbitals brings, so the crystal may be unstable against one.", "The values with spin–orbit coupling rest on a further run, with no atom moved. All the others leave it out. In our tests on four compounds of Pb, formation energies lay 0.12 eV per atom below measured enthalpies on average without the coupling, and 0.03 below with it.", "The hull is built from a list of measured and predicted phases of these elements, in the same method. Most of those were relaxed by a learned potential and then loosely by DFT, which in a few left the potential's cell as it was.", "In our tests the cohesive energies of 22 transition metals missed by 0.4 eV per atom on average, and a compound carries its elements' errors in proportion.", "Without spin–orbit coupling, which lowers free atoms of Tl, Pb, Bi and Po, the cohesive energy is too high.", "The states at the Fermi level are averaged over about 0.1 eV.", "A label such as Bi1 counts that element's sites, in the structure's order.", "The formation energy is relative to fcc Rh, fcc Au and rhombohedral Bi.", "Our list of phases has no other structure of this formula, so none was compared."], "values": {"formation_energy_eV_per_atom": -0.079, "energy_above_hull_meV_per_atom": 62, "cohesive_energy_eV_per_atom": 3.53, "band_gap_eV": 0.0, "states_at_fermi_level_per_eV_per_atom": 0.5, "unenhanced_sommerfeld_coefficient_mJ_per_K2_per_mol_of_atoms": 1.17, "density_g_per_cm3": 12.04, "volume_Å3_per_atom": 25.57, "magnetic_order": "none", "formation_energy_with_spin_orbit_eV_per_atom": -0.037, "band_gap_with_spin_orbit_eV": 0.0, "states_at_fermi_level_with_spin_orbit_per_eV_per_atom": 0.5, "dimensions_of_bonding": 3, "is_polar": false, "nearest_neighbours_Å": {"Rh–Bi": 2.7, "Au–Bi": 2.81}, "neighbours": {"Rh": "6 Bi at 2.70 to 2.87 Å and 1 Au at 2.89 Å", "Au": "6 Bi at 2.81 to 3.03 Å and 1 Rh at 2.89 Å", "Bi1": "3 Rh (1 at 2.71, 1 at 2.76 and 1 at 2.81 Å) and 2 Au at 2.91 and 3.03 Å", "Bi2": "2 Rh at 2.70 and 2.87 Å and 2 Au at 2.86 and 2.87 Å", "Bi3": "1 Rh at 2.70 Å, 2 Au at 2.81 and 2.82 Å and 1 Bi at 3.12 Å"}, "lowest_mixture_of_other_formulas": [{"formula": "RhBi2", "space_group": "P2_1/c", "share_of_atoms": 0.6, "formation_energy_eV_per_atom": -0.232, "structure_is_from": "the Materials Project"}, {"formula": "AuBi", "space_group": "P6_3/mmc", "share_of_atoms": 0.4, "formation_energy_eV_per_atom": -0.004, "structure_is_from": "Alexandria"}], "energy_above_that_mixture_meV_per_atom": 62}, "structure": {"cell": {"a": 7.006, "b": 7.343, "c": 9.954, "beta": 92.86}, "sites": [["Rh", "4e", 0.0746, 0.2466, 0.4139], ["Au", "4e", 0.28, 0.748, 0.7479], ["Bi", "4e", 0.0747, 0.0959, 0.662], ["Bi", "4e", 0.2491, 0.5591, 0.495], ["Bi", "4e", 0.4076, 0.0793, 0.3668]], "relaxed_in": "r²SCAN+rVV10", "before_relaxation": {"source": "a calculated one from the Alexandria database", "space_group": "P2_1/c", "cell": {"a": 7.129, "b": 7.458, "c": 10.089, "beta": 92.9}, "sites": [["Rh", "4e", 0.0744, 0.2457, 0.4134], ["Au", "4e", 0.2821, 0.7474, 0.7485], ["Bi", "4e", 0.0727, 0.0954, 0.6617], ["Bi", "4e", 0.2439, 0.5584, 0.4948], ["Bi", "4e", 0.4072, 0.0821, 0.3681]]}}, "notes_on_the_results": {"notes": ["No lower state came from starting with parallel or opposed spins."], "on_the_method": {"known_error": "On compounds with a large volume per atom in our tests, it missed measured formation enthalpies by 0.06 eV per atom and volumes by 1.7% on average. Its competing phases and elements may have used any of our builds. Put on one zero, their energies agreed within 0.13 meV per atom in nine of ten, but about one magnetic run in fifty ended in another state."}}, "run_times": {"relaxation_and_ground_state": ["The learned potential PET-MAD, first guess at the structure, which DFT may not use (20 atoms): 17 s on 4 vCPUs (AMD EPYC).", "r²SCAN+rVV10 single point, 13 runs: from 9 s (20 atoms, 72 k-points, light settings) to 64 s (40 atoms, 36 k-points, spin-polarised, light settings) on 16 vCPUs (Intel Xeon), summing to 6.1 min.", "r²SCAN+rVV10 relaxation (20 atoms, 72 k-points, 7 steps): 47 s on 16 vCPUs (Intel Xeon).", "r²SCAN+rVV10 single point with band energies (20 atoms, 96 k-points, bands at 162 k-points): 73 s on 16 vCPUs (Intel Xeon).", "r²SCAN+rVV10 single point with density of states (20 atoms, 36 k-points, 288-point k-mesh for the density of states): 40 s on 16 vCPUs (Intel Xeon).", "r²SCAN+rVV10+SOC single point with density of states (20 atoms, 36 k-points, 288-point k-mesh for the density of states): 3.0 min on 16 vCPUs (Intel Xeon).", "Together these used 3.2 vCPU-hours."]}}